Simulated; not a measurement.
{"formula": "Mg2MnTaO6", "space_group": "P1", "property": "effective masses", "method": {"name": "r²SCAN+U without spin–orbit coupling or phonons, as the bare bands' conductivity masses, averaged over each edge's carriers at 300 K", "program": "The DFT code and BoltzTraP2 26.3.1", "known_error": "We have no test on magnets, whose masses depend strongly on the functional and the U."}, "notes": ["A carrier's mass is the harmonic mean over directions.", "The distance to the next band is the least at one k-point, among the states within 0.1 eV of the edge.", "A density-of-states mass is that of one band with both spins which would hold as many carriers.", "The moments are held in their order, which a real crystal may have lost at 300 K. Another order, even of nearly the same energy, can halve or double a heavy mass.", "These masses can depend strongly on the U, and with the same U two codes differed by a quarter in one of our tests. Real carriers in such a crystal may hop as small polarons, which are left out.", "Coordinates of k are in the reciprocal axes of the conventional cell.", "The remaining notes are on the crystal's structure and ground state.", "In our tests on oxides, the gap in r²SCAN with a U missed measured ones by 0.5 eV on average, and was about as often too wide as too narrow.", "r²SCAN+U can choose the wrong magnetic order, or give one to a crystal that really has none."], "caution": "Some of these results are doubtful; see the notes after them.", "values": {"electron_mass_mₑ": 1.4, "electron_masses_by_direction_mₑ": {"at 15° from [101]": 0.81, "at 19° from [10−1]": 1.1, "at 4° from the normal to the ac plane": 14}, "electron_density_of_states_mass_mₑ": 1.3, "effective_density_of_conduction_states_at_300_K_per_cm3": 3.8e+19, "conduction_bottom_at": "zone-boundary point k = (0, 0.5, 0)", "distance_to_the_next_conduction_band_of_its_spin_eV": 2.75, "distance_to_the_conduction_bottom_of_the_other_spin_eV": 1.88, "hole_mass_mₑ": 2.0, "hole_masses_by_direction_mₑ": {"at 10° from the normal to the ac plane": 1.1, "at 6° from [10−1]": 2.8, "at 13° from [111]": 5.4}, "hole_density_of_states_mass_mₑ": 1.5, "effective_density_of_valence_states_at_300_K_per_cm3": 4.5e+19, "valence_top_at": "zone-boundary point k = (0, 0, 0.5)", "distance_to_the_next_valence_band_of_its_spin_eV": 1.18, "distance_to_the_valence_top_of_the_other_spin_eV": 1.3}, "structure": {"cell": {"a": 5.047, "b": 5.168, "c": 5.405, "alpha": 62.71, "beta": 89.7, "gamma": 61.67}, "sites": [["Mg", "1a", 0, 0, 0], ["Mg", "1a", 0.4957, 0.9979, 0.507], ["Mn", "1a", 0.2809, 0.429, 0.8741], ["Ta", "1a", 0.7842, 0.4231, 0.3769], ["O", "1a", 0.073, 0.2521, 0.1678], ["O", "1a", 0.1808, 0.2471, 0.6768], ["O", "1a", 0.4099, 0.5234, 0.1594], ["O", "1a", 0.5608, 0.526, 0.669], ["O", "1a", 0.7065, 0.8772, 0.2028], ["O", "1a", 0.8854, 0.9477, 0.6644]], "relaxed_in": "r²SCAN+U (U = 1.7 eV on Mn)", "starting_structure": "a calculated one from the Alexandria database"}, "ground_state": {"method": "r²SCAN+U", "program": "dft", "energy_above_hull_meV_per_atom": 44, "magnetic_order": "ferromagnetic", "kind_of_order_is_decided_in_this_method": false}, "notes_on_the_results": {"notes": ["The gap of these bands, 1.14 eV, is well under HSE06's, 2.56, but HSE06 can overstate the gaps of such compounds, so either may be the nearer.", "The remaining notes are on the crystal's structure and ground state.", "The magnetic order is undecided, since the lowest states are too close to rank with confidence.", "The gap depends on the order: in r²SCAN+U and on the same k-points, another state, with opposed spins and no net moment, has a gap that is 0.42 eV wider."]}, "run_times": {"this_property": ["r²SCAN+U single point with band energies, 5 runs (10 atoms, 384 k-points, spin-polarised): from 31 s to 38 s (both of those: bands at 320 k-points) on 16 vCPUs (AMD EPYC), summing to 3.0 min.", "BoltzTraP2, band interpolation and Boltzmann transport (10 atoms, 2 bands, 792 irreducible k-points): 16 s on 4 vCPUs (Intel Xeon).", "Together these used 49 vCPU-minutes."]}}